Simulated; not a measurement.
{"property": "migration barrier, by several methods", "host": "ZnO", "host_structure": "wurtzite", "defect": "interstitial Sn", "charge": 2, "unpaired_electrons": 0, "definition": "The highest point of the lowest path that was found on which the guest can travel without end in at least one direction, counted from the defect's lowest form (a form is a relaxed local minimum), at a fixed charge and spin. As for diffusion in equilibrium, the path needn't pass through that form, though a guest that starts there has to get out of it first. The guest may take a host atom's site while that atom stays beside it (within 3.3 Å for the lowest form, unless the path has a lower one, and about 4.7 Å on the way, or 0.3 Å more in the larger cell). It leaves out the energy to form the defect, and any trapping at others. That path is r²SCAN's, for travel within the (0 0 1) plane. A rough first look in r²SCAN tried the charges +4, +2 and 0, and set aside 0, for which it had no lowest form that held its carriers. This one was taken as the lowest of the rest over part of the gap. It needn't be the stable one at a given Fermi level.", "in_every_method": "The structures are r²SCAN's, in fixed supercells on the host's r²SCAN lattice, and the other methods' values are at those. A method shares the doubts of those that it builds on. There is no zero-point, thermal or spin–orbit term, and the two functionals have no added dispersion term. The values are for supercells with no spin polarisation, and a state with opposite moments on two parts of the defect can be lower. A charged cell has a uniform background, and no correction, which would nearly cancel in a barrier.", "check_against_measurements": "The only measured barriers of interstitials in oxides were of H, Li and He in TiO₂, SnO₂ and In₂O₃. The methods agreed far better with each other than with those. The search can miss a lower form or path, which no later method would mend, and a measured barrier can include trapping or be along a harder direction.", "methods": [{"method": "r²SCAN", "program": "dft", "how": "Plane-wave PAW DFT, on the host's r²SCAN lattice, with the supercell fixed and all atoms free. Forms were relaxed from many starts and joined by climbing-image elastic bands, in r²SCAN at 420 eV, in 96 sites with one mean-value k-point. The search then went on from its low forms and hops in 300 sites with one mean-value k-point. In all it took 164 relaxations and 150 bands in r²SCAN. r²SCAN's barrier is from single points on the deciding structures, at 520 eV with 2×2×2 k-points. Those runs were made earlier, and aren't among the times below.", "known_error": "It missed 5 measured barriers in oxides by 0.42 eV on average (at worst 1.16 too low).", "barrier_eV": 1.01}, {"method": "HSE06", "program": "dft", "how": "r²SCAN's value, plus the change from r²SCAN to HSE06 in self-consistent single points, in 96 sites at 520 eV with one mean-value k-point.", "known_error": "It missed 5 measured barriers in oxides by 0.44 eV on average (at worst 1.17 too low).", "barrier_eV": 1.08}, {"method": "RPA+ on r²SCAN's orbitals", "program": "dft", "how": "r²SCAN's value, plus the change from r²SCAN to exact exchange with random-phase correlation and a local short-range correction, evaluated once on r²SCAN's orbitals. That is for the whole cell of 96 sites at 500 eV, without the cores' correlation, at the one k-point (½, ½, 0).", "known_error": "It missed 5 measured barriers in oxides by 0.47 eV on average (at worst 1.16 too low). Another k-point moved its change by up to 0.24 eV in a test with a small gap, and by 0.03 or less in four others.", "barrier_eV": 1.11, "each_run_with_its_scf": ["34.8 minutes on 32 vCPUs, with 28 GiB", "33.0 minutes on 32 vCPUs, with 28 GiB"]}, {"method": "RPA+ on HSE06's orbitals", "program": "dft", "how": "HSE06's value, plus the change from HSE06 to exact exchange with random-phase correlation and a local short-range correction, evaluated once on HSE06's orbitals. That is for the whole cell of 96 sites at 500 eV, without the cores' correlation, at the one k-point (½, ½, 0).", "known_error": "It missed 5 measured barriers in oxides by 0.47 eV on average (at worst 1.16 too low). Other k-points moved its change by up to 0.05 eV in five hops in Si and Ge.", "barrier_eV": 1.07, "each_run_with_its_scf": ["39.7 minutes on 32 vCPUs, with 37 GiB", "42.7 minutes on 32 vCPUs, with 37 GiB"]}, {"method": "CCSD(T) embedded in RPA+", "program": "dft", "how": "The value in RPA+ on HSE06's orbitals, plus the change when coupled cluster with singles, doubles and perturbative triples replaces it for a region around the defect, in the same cell and at the same k-point. It keeps about 8 to 11 virtual natural orbitals for each occupied one, with an MP2 correction for more. The rest of the crystal stays in RPA+.", "known_error": "It missed 5 measured barriers in oxides by 0.46 eV on average (at worst 1.13 too low). A larger region or more virtual orbitals moved it by up to 0.03 eV in five simple closed-shell hops.", "why_null": "It wasn't run, since a region of whole shells, with all the nearest neighbours of the atoms that change, would have over about 48 occupied orbitals, the limit that was set for these machines' memory.", "barrier_eV": null}], "structures": {"about": "r²SCAN's places in the smaller cell, in Å, of the atoms near the change, at the minimum and then at the saddle, where like atoms are paired by nearness. The saddle needn't lie beside the minimum, so the arrows needn't show a single hop, and an atom's periodic image may be nearer to the guest than the place that is shown.", "unit_cell_ang": [[3.235, 0.0, 0.0], [-1.618, 2.802, 0.0], [0.0, 0.0, 5.211]], "supercell_ang": [[0.0, 0.0, 10.422], [0.0, 11.207, 0.0], [-9.705, -5.603, 0.0]], "atoms": ["Sn 0.00 0.00 0.00 → -0.47 0.74 0.60", "Zn -4.86 -0.66 -3.62 → -4.76 -0.83 -2.62", "Zn -1.40 -0.87 -2.82 → 0.04 -1.19 -1.17", "Zn -3.75 -1.71 -1.72 → -1.74 -0.92 -2.99", "O -6.51 0.19 -3.41 → -6.35 0.09 -3.27", "O 1.82 -0.82 -0.64 → 1.85 -0.92 -0.75", "O -3.09 0.06 -3.37 → -3.23 0.19 -3.33", "O -2.08 -1.13 -0.97 → -1.84 -1.15 -0.97", "O 0.20 0.10 -3.26 → 0.12 -0.02 -3.06", "O -4.77 -0.93 -0.30 → -4.76 -0.83 -0.65", "O -1.45 -2.78 -3.31 → -1.47 -2.81 -3.32", "O -4.62 -2.65 -3.22 → -4.68 -2.68 -3.26", "O 0.26 0.15 2.10 → 0.21 0.23 2.48", "O 0.21 1.99 -0.64 → 0.17 2.29 -0.62", "O -4.73 -0.81 -5.72 → -4.71 -0.85 -5.90", "O -3.21 -3.67 -0.70 → -3.21 -3.70 -0.67", "O 0.13 -3.63 -0.66 → 0.14 -3.41 -0.66", "Zn -2.96 -3.86 -2.72 → -3.10 -3.67 -2.63", "O -1.43 2.90 1.94 → -1.33 2.77 1.88", "Zn -4.82 -2.86 0.29 → -4.74 -2.69 -0.02", "Zn 1.83 -0.83 -2.65 → 1.98 -0.86 -2.82", "Zn -6.52 0.21 -5.45 → -6.31 0.09 -5.24", "Zn -1.52 -2.79 -0.03 → -1.67 -2.84 0.08", "O -1.39 -0.87 -5.85 → -1.49 -0.85 -5.67", "Zn -3.15 0.15 0.16 → -3.15 0.06 -0.07", "Zn -2.97 0.15 -5.40 → -3.17 0.16 -5.29", "Zn 1.76 -2.73 -0.04 → 1.91 -2.74 0.08", "Zn -4.65 -2.79 -5.35 → -4.68 -2.69 -5.23", "Zn -1.47 2.91 -0.03 → -1.57 3.18 -0.11", "Zn 0.18 2.05 2.66 → 0.29 2.20 2.96", "Zn 0.18 -3.67 -2.64 → 0.16 -3.68 -2.67", "Zn -1.40 -0.86 2.61 → -1.50 -0.89 2.80", "O -3.05 0.10 2.10 → -3.01 0.08 1.95", "Zn -1.40 -2.75 -5.27 → -1.46 -2.80 -5.27", "Zn 0.22 0.11 -5.25 → 0.18 0.08 -5.15", "O -3.07 1.93 -0.64 → -3.04 1.98 -0.62", "O 1.76 -2.68 -3.24 → 1.78 -2.73 -3.26", "Zn -6.27 -3.63 -2.59 → -6.28 -3.60 -2.58", "Zn -6.34 1.97 -2.62 → -6.30 1.94 -2.64", "Zn -7.97 -0.84 -2.61 → -7.94 -0.83 -2.60", "Zn -6.37 0.10 0.03 → -6.31 0.14 0.01", "Zn -3.08 1.90 -2.61 → -3.11 2.00 -2.60", "Zn 0.20 1.97 -2.65 → 0.17 1.94 -2.60"]}, "run_times": ["r²SCAN single point, in the DFT code, 2 runs (97 atoms): 10 to 12 s each on 16 vCPUs (AMD EPYC).", "HSE06 single point, in the DFT code, 2 runs (97 atoms): 53 to 70 s each on 16 vCPUs (AMD EPYC).", "RPA+ single point on r²SCAN's orbitals, in the DFT code, 2 runs (97 atoms): 1,982 to 2,086 s each on 32 vCPUs (AMD EPYC).", "RPA+ single point on HSE06's orbitals, in the DFT code, 2 runs (97 atoms): 2,385 to 2,565 s each on 32 vCPUs (AMD EPYC)."]}